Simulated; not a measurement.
{"formula": "GdErAg2S4", "space_group": "Cmm2", "property": "band gap", "method": {"name": "HSE06, without phonons or spin–orbit coupling", "program": "our DFT code", "known_error": "In our tests on 80 compounds of Cu or Ag, HSE06 missed the measured gap by 0.35 eV on average, and was usually too narrow."}, "notes": ["Whether the gap is direct is judged in the zone of the magnetic cell, which is twice as large as the crystal's primitive cell and folds its bands.", "Real 4f levels can lie within the gap, and absorb light below it.", "HSE06 with spin–orbit coupling isn't set up here for magnets.", "The remaining notes are on the crystal's structure and ground state.", "Er is calculated as trivalent, with its 4f electrons held in the core, so their moment and levels are left out. Its PAW file is pslibrary's, regenerated with an added f projector that was set by agreement with VASP.", "r²SCAN can choose the wrong magnetic order, or give one to a crystal that really has none."], "values": {"band_gap_eV": 2.23, "gap_type": "direct", "least_direct_gap_eV": 2.23, "band_gap_with_spin_orbit_eV": null}, "structure": {"cell": {"a": 9.242, "b": 9.257, "c": 4.091}, "sites": [["Ag", "4c", 0.25, 0.25, 0], ["Gd", "2a", 0, 0, 0.2313], ["Er", "2b", 0, 0.5, 0.7682], ["S", "4d", 0.2041, 0, 0.7327], ["S", "4e", 0, 0.3028, 0.2641]], "relaxed_in": "r²SCAN", "starting_structure": "a calculated one from the Open Quantum Materials Database"}, "ground_state": {"method": "r²SCAN", "program": "our DFT code", "energy_above_hull_meV_per_atom": 1, "band_gap_eV": 1.66, "magnetic_order_without_the_4f_moments_of_Er": "antiferromagnetic"}, "run_times": {"this_property": ["Our DFT code, HSE06 single point with band energies (16 atoms, 3×3×3 k-mesh, bands at 5 k-points, spin-polarised): 9.1 min on 16 vCPUs (Intel Xeon)."]}}